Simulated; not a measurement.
{"formula": "Mo2GaC", "space_group": "P6_3/mmc", "property": "Bader charges", "method": {"name": "r²SCAN, with Bader's analysis of the density", "program": "our DFT code", "known_error": "In our tests on over 100 crystals, our DFT code's and VASP's mean charges of an element differed by 0.01 e in the median, and by about 0.3 e at most, in perchlorates, where our DFT code's match a calculation with all the electrons."}, "notes": ["A Bader charge is not an oxidation state: in a salt it's usually smaller, and in an alloy it also counts how the atoms share the space.", "Our own script averages the atoms' charges, and gives any maximum of the density on a bond between two like atoms of a non-metal or metalloid to those atoms.", "Electrons between the atoms, as in an electride, count as an atom's unless the density has a maximum there."], "structure": {"cell": {"a": 3.056, "c": 13.089}, "sites": [["Mo", "4f", "1/3", "2/3", 0.5889], ["Ga", "2c", "1/3", "2/3", 0.25], ["C", "2a", 0, 0, 0]], "relaxed_in": "r²SCAN", "starting_structure": "a calculated one from the Materials Project"}, "values": {"mean_charges_e": {"Mo": 0.85, "Ga": -0.24, "C": -1.47}, "mean_basin_volumes_Å3": {"Mo": 13.8, "Ga": 16.2, "C": 9.1}}, "ground_state": {"method": "r²SCAN", "program": "our DFT code", "energy_above_hull_meV_per_atom": 46, "magnetic_order": "none"}, "run_times": {"this_property": ["Our DFT code, r²SCAN single point with Bader charges (8 atoms, 1,024 k-points): 11 s on 4 vCPUs (AMD EPYC)."]}}